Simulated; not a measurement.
{"formula": "Nb2Fe3Ir", "space_group": "R-3m", "property": "magnetic ground state among collinear orders", "method": {"name": "r²SCAN", "program": "dft", "known_error": "On metals of V to Ni other than oxides and halides in our tests, it told rightly whether a magnet has a net moment or is an antiferromagnet in 82 of 96, made strong magnets' net moments 14% too large on average, and gave moments to 13 of 22 that have no magnetic order. Its competing phases and elements may have used any of our builds. Put on one zero, their energies agreed within 0.13 meV per atom in nine of ten, but about one magnetic run in fifty ended in another state."}, "notes": ["The moments are spins alone, and a site's is that within a sphere whose radius is about 0.4 of its atom's shortest bond.", "The values with spin–orbit coupling rest on a further run, with no atom moved and the spins started along c. All the others leave it out.", "r²SCAN puts the magnetic metals Cr, Fe and Co too low in energy beside many of their compounds, so one that has been made can seem unstable, most of all where that element is among its competing phases.", "Plain r²SCAN's moments in the antiferromagnetic metals that we tested were about right where the measured ones are large, but 1 to 2 μB too high where those are about 2 μB or less. Plain r²SCAN also gives moments, small or large, to many metals that have no magnetic order."], "caution": "Some of these results are doubtful; see the notes after them.", "values": {"magnetic_order": "antiferromagnetic", "kind_of_order_is_decided_in_this_method": true, "net_moment_μB_per_formula_unit": 0.0, "site_moments_μB": {"Fe": [2.73, -2.73]}, "with_spin_orbit": {"sizes_of_spin_moments_μB": {"Fe": 2.71}}, "without_it_on_the_same_k_points": {"sizes_of_spin_moments_μB": {"Fe": 2.72}}, "list_of_orders": [{"order": "the ground state's order (spins opposed in none of the Fe–Fe pairs at 2.45 Å, none at 4.24 Å and all at 4.40 Å)", "energy_meV_per_magnetic_atom": -24}, {"order": "parallel spins", "energy_meV_per_magnetic_atom": 0}, {"order": "spins opposed in 1/3 of the Fe–Fe pairs at 2.45 Å, 2/3 at 4.24 Å and 1/3 at 4.40 Å", "energy_meV_per_magnetic_atom": 30}, {"order": "spins opposed in 1/3 of the Fe–Fe pairs at 2.45 Å, 2/3 at 4.24 Å and 2/3 at 4.40 Å", "energy_meV_per_magnetic_atom": 87}]}, "structure": {"cell": {"a": 4.88, "c": 12.518}, "sites": [["Nb", "6c", 0, 0, 0.3734], ["Fe", "9d", 0.5, 0, 0.5], ["Ir", "3a", 0, 0, 0]], "relaxed_in": "r²SCAN", "starting_structure": "a calculated one from the Alexandria database"}, "ground_state": {"method": "r²SCAN", "program": "dft", "energy_above_hull_meV_per_atom": 55}, "notes_on_the_results": {"notes": ["By their coarse meshes of k-points, the list's energies can be several meV off.", "Spins are parallel out to 4.23 Å, and opposed in all of the Fe–Fe pairs at 4.40 Å and in none at 4.88 Å. The spins form alternating (001) layers, 4.2 Å apart.", "This is the lowest state found from nine collinear starts. The list's distances and energies, per Fe, are from rougher runs with fewer k-points, on the structure relaxed from parallel spins. With the two compared states relaxed and with the full k-points, this state lies 26 meV per Fe below parallel spins. The list leaves out further states, from +117 up."]}}